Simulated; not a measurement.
{"formula": "Tl3AsSe3", "space_group": "R3m", "property": "relaxed structure and ground state", "method": {"name": "HSEsol", "program": "dft", "in_general": "The crystal is relaxed with density functional theory in a plane-wave PAW code, using HSEsol, a hybrid of PBEsol with a quarter of exact exchange at short range, with spin. DFT starts from a learned potential's guess (PET-MAD or PET-OMat) where that lies near the starting structure, and from the starting structure too where the guess goes far. A few collinear magnetic orders are tried wherever a moment survives, and the relaxation keeps the starting symmetry unless such an order lowers it. All this is at 0 K, for perfectly ordered crystals, without zero-point energy, spin–orbit coupling, a Hubbard U or long-range dispersion forces. Here r²SCAN relaxes each crystal first and searches its magnetic orders. HSEsol then relaxes it again on a coarser k-mesh, and its energy is corrected to the usual mesh by the change that r²SCAN shows between the two. In HSE06, where we tested it, that leaves an error of about 2 meV per atom in an insulator, and up to 20 in a metal. Where both functionals give a crystal no moments and a gap of over 0.15 eV, and r²SCAN shows that the coarser mesh displaces its structure, that is corrected in the same way.", "caveats": ["Spin–orbit coupling, which is left out, may narrow or close this gap. In our tests on 202 insulators with thallium, pooled over methods from PBE and r²SCAN to hybrids and G₀W₀, it took 0.15 eV off the gap in the median, and up to 1.0.", "HSEsol keeps HSE06's screening length, which HSE06's authors chose partly by its agreement with 13 solids' measured band gaps, and this crystal may have been among them."]}, "structure": {"cell": {"a": 9.882, "c": 7.045}, "sites": [["Tl", "9b", 0.1303, 0.8697, 0], ["As", "3a", 0, 0, 0.5917], ["Se", "9b", 0.1252, 0.8748, 0.4446]], "relaxed_in": "HSEsol", "starting_structure": "a calculated one from the Materials Project", "before_relaxation": {"space_group": "R3m", "cell": {"a": 10.11, "c": 7.133}, "sites": [["Tl", "9b", 0.1321, 0.8679, 0], ["As", "3a", 0, 0, 0.5914], ["Se", "9b", 0.1235, 0.8765, 0.4455]]}}, "values": {"volume_Å3_per_atom": 28.37, "density_g_per_cm3": 7.73, "formation_energy_eV_per_atom": -0.319, "band_gap_eV": 0.9, "least_direct_gap_eV": 0.9, "magnetic_order": "none"}, "notes_on_the_results": {"notes": ["Relaxed Tl₃AsSe₃: space group R3m, 7 atoms in the primitive cell, 28.37 Å³ per atom, 7.73 g/cm³", "Neighbours: Tl has 5 Se (1 at 3.13, 2 at 3.14 and 2 at 3.49 Å) [1 more Se at 3.91 Å]. As has 3 Se at 2.38 Å [AsSe₃ trigonal pyramid]. Se has 1 As at 2.38 Å and 5 Tl (1 at 3.13, 2 at 3.14 and 2 at 3.49 Å). The shortest Tl–As distance is 3.64 Å and Tl–Tl 3.85 Å.", "Formation energy: −0.319 eV per atom, from hcp Tl (space group P6_3/mmc), black As (space group Cmce; HSEsol puts this form 19 meV per atom lower than grey As) and trigonal Se (space group P3_121).", "Magnetism: no moments.", "r²SCAN had relaxed the crystal to 30.14 Å³ per atom.", "Band gap (HSEsol): 0.90 eV, direct, at the zone-boundary point k = (0, 1, 0.5). Spin–orbit coupling, which is left out, may narrow or close this gap. In our tests on 202 insulators with thallium, pooled over methods from PBE and r²SCAN to hybrids and G₀W₀, it took 0.15 eV off the gap in the median, and up to 1.0. On this structure r²SCAN's gap is 0.76 eV, and direct. Here k is in the reciprocal axes of the conventional cell."]}, "run_times": {"this_calculation": ["r²SCAN single point, 5 runs (7 atoms): from 5 s (3×3×3 k-mesh) to 30 s (54 k-points, spin-polarised) on 4 vCPUs (Intel Xeon), summing to 72 s.", "r²SCAN relaxation, 4 runs (7 atoms): from 35 s (54 k-points, 8 steps) to 3.2 min (6×6×6 k-mesh, 13 steps) on 4 vCPUs, summing to 5.4 min.", "HSEsol relaxation (7 atoms, 3×3×3 k-mesh, 8 steps): 2.7 min on 16 vCPUs (AMD EPYC).", "HSEsol single point (7 atoms, 3×3×3 k-mesh): 27 s on 16 vCPUs (Intel Xeon).", "r²SCAN single point with band energies, 2 runs (7 atoms, 5×5×5 k-mesh): 14 s (bands at 17 k-points) and 34 s (bands at 103 k-points) on 4 vCPUs (Intel Xeon).", "HSEsol single point with band energies (7 atoms, 100 k-points, bands at 1 k-point): 4.9 min on 16 vCPUs (AMD EPYC).", "Together these used 2.6 vCPU-hours."]}}